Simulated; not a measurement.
{"property": "XPS core-level shifts at a defect", "host": "monoclinic HfO₂", "formula": "HfO2", "space_group": "P2_1/c", "defect": "C on a site of O next to Y on a site of Hf", "symbol": "C_O–Y_Hf(+3)", "charge": 3, "series": ["Core-level shifts of C in monoclinic HfO₂", "Core-level shifts of Y in monoclinic HfO₂", "Core-level shifts of the host's atoms around a guest on a site of O next to Y on a site of Hf in monoclinic HfO₂"], "method": "Every value is calculated by DFT, and not measured, in the plane-wave PAW program VASP 6.6.1. The cell has 144 sites, on a lattice from r²SCAN in our DFT code, with one mean-value k-point, a cutoff of 410 eV and the PAW files C, Hf_sv_GW, O and Y_sv. The start is the lowest state of this charge in an earlier search of many sites, shapes and spins, in r²SCAN and HSE06. Its relaxation is in the meta-GGA r²SCAN, as a closed shell. That state's bonds, charges and core levels are used to choose at most three atoms, within 5.5 Å of the defect. On that structure, r²SCAN, the screened hybrid HSE06 and the GGA PBEsol give each one's binding energy as the difference of two total energies (ΔSCF), without and with a whole core hole. Its electron leaves the cell, the valence electrons relax, and the atoms and the other core electrons are held. The hole has no spin, and there is no spin–orbit coupling. Such an energy holds a constant of the PAW file, so only its shift is given, from a reference in the same supercell. Our own code aligns each cell with the perfect one by its far atoms' core levels, and takes out the potential of a charged defect's images, as Kumagai and Oba's point charges (Phys. Rev. B 89, 195205) in the crystal's calculated static permittivity. Bader charges are from critic2, with the smooth valence density summed in the whole density's basins, so they can differ from all-electron ones. The warm-ups start from neutral atoms' density, which in a charged cell draws a harmless warning from VASP's mixer (BRMIX).", "definitions": "A positive shift is to a higher binding energy. It's that between two peaks of one sample, with one Fermi level, in the limit of few defects. A defect that moves the Fermi level also moves all the peaks together, which isn't counted. A charged defect's own potential is counted, with no screening by free carriers or by a nearby defect of the other sign. The initial-state part is from the Kohn–Sham core level in the ground state, and the screening part is the rest, which is negative where the electrons screen the hole better than at the reference. The final state is the one that an SCF with a closed shell reached, and there are no satellites, widths or intensities. Few atoms lie beside a dilute defect, so a shift doesn't show that its peak could be seen. A small v is a vacancy.", "lab_check": "This method missed its lab check, whose mark was a mean miss of 25%. On 36 shifts of a host's atom with one or two known bonds changed, r²SCAN's mean miss was 0.63 eV, or 56% of the measured shifts' mean size (59% in HSE06 and 52% in PBEsol). Of the 34 that were measured at 0.3 eV or more, it gave 33 the right sign and 1 almost no shift, but it gave the smaller shift of Si–H in silicon the wrong sign. All are lines of O, C, Si, Ge or As, so no metal's line was checked, and none was measured at a lone defect in a bulk crystal. They are of the same bond at a surface, at an interface or in a film, where its strain, screening and charge differ. Our shift was too large in 13 of the 14 where our defect was charged (mostly O–H), and too small in 15 of the 22 where it was neutral. On 6 shifts between two forms of a guest, mostly in heavily doped or implanted samples, r²SCAN's mean miss was 2.55 eV (89%), with every sign right. Most of that miss is from two shifts in SiO₂ between forms of opposite charge, which it made about 2.5 times too large.", "known_error": "In our tests in r²SCAN, a cell about twice as large moved 35 shifts at 16 charged defects by a mean 0.02 eV (1.5% of their mean size) and at most 0.08, and 12 shifts at 6 neutral ones by a mean 0.04 eV (6%) and at most 0.15, at a deep defect in silicon. A cutoff of 600 eV with harder PAW files for the light elements moved 20 shifts by a mean 0.01 eV (0.7%). Like atoms' core levels in the perfect cells differ by up to 0.04 eV, and mostly by under 0.01, so a shift of under 0.1 eV means little. Searching 61 defects again, with three times the random moves, found a lower state at 7 of their 183 stable charges (4%).", "lines": [{"line": "C 1s", "atom": "C1", "which": "the defect's own C", "neighbours_in_r²SCAN": "2 O at 1.29 to 1.30 Å, 1 Hf at 2.27 Å and 1 Y at 2.70 Å", "Bader_charge_in_r²SCAN_e": 1.08, "against": "the line of C_i(+4) in the same crystal", "note": "With the hole the lowest empty level lies only 0.09 eV in r²SCAN and 0.07 eV in PBEsol above the highest filled one, at this k-point, and the far atoms feel only part of the charge that they do of a hole in the perfect crystal (60% in r²SCAN and 58% in PBEsol). So some charge may have fallen towards that hole, or another final state may lie close by, and this shift is less sure.", "shift_eV": {"r²SCAN": -3.32, "HSE06": -3.05, "PBEsol": -3.25}, "agreement_between_methods": "The three methods agree on the sign. They span 0.27 eV, or 8% of their mean size.", "parts_in_r²SCAN_eV": {"initial_state": -2.76, "screening": -0.56}, "alignment_and_images_included_in_r²SCAN_eV": -0.26, "reference_sites_in_r²SCAN": [{"neighbours": "4 O at 1.39 to 1.43 Å and 4 Hf at 2.61 to 2.81 Å", "Bader_charge_e": 2.1}]}, {"line": "Y 3d", "atom": "Y2", "which": "the defect's own Y", "neighbours_in_r²SCAN": "6 O at 2.15 to 2.35 Å and 1 C at 2.70 Å", "Bader_charge_in_r²SCAN_e": 2.22, "against": "the line of Y_Hf(-1) in the same crystal", "shift_eV": {"r²SCAN": 1.42, "HSE06": 1.49, "PBEsol": 1.35}, "agreement_between_methods": "The three methods agree on the sign. They span 0.14 eV, or 10% of their mean size.", "parts_in_r²SCAN_eV": {"initial_state": 1.47, "screening": -0.05}, "alignment_and_images_included_in_r²SCAN_eV": 0.74, "reference_sites_in_r²SCAN": [{"neighbours": "7 O at 2.16 to 2.35 Å", "Bader_charge_e": 2.23}]}, {"line": "O 1s", "atom": "O3", "which": "the O whose bonds the defect changes most, or one of several such, which is on or near a site of its own, 1.3 Å from the nearest part of the defect", "neighbours_in_r²SCAN": "1 C at 1.29 Å, 1 Hf at 2.16 Å and 1 Y at 2.35 Å", "Bader_charge_in_r²SCAN_e": -1.27, "against": "the line of O on the same kind of site in the perfect crystal", "shift_eV": {"r²SCAN": 3.52, "HSE06": 3.59, "PBEsol": 3.34}, "shift_from_the_mean_line_of_all_its_sites_eV": {"r²SCAN": 3.27, "HSE06": 3.33, "PBEsol": 3.1}, "agreement_between_methods": "The three methods agree on the sign. They span 0.25 eV, or 7% of their mean size.", "parts_in_r²SCAN_eV": {"initial_state": 3.18, "screening": 0.34}, "alignment_and_images_included_in_r²SCAN_eV": 0.51, "reference_sites_in_r²SCAN": [{"share": 0.5, "neighbours": "4 Hf at 2.14 to 2.25 Å", "Bader_charge_e": -1.35, "shift_from_the_mean_eV": 0.24}, {"is_this_atom's": true, "share": 0.5, "neighbours": "3 Hf at 2.04 to 2.14 Å", "Bader_charge_e": -1.29, "shift_from_the_mean_eV": -0.24}]}], "structure_in_r²SCAN": {"shape": "One C lies between the sites, with 2 O at 1.29 to 1.30 Å, 1 Hf at 2.27 Å and 1 Y at 2.70 Å. One Y lies on a 7-fold site of Hf, with 6 O at 2.15 to 2.35 Å and 1 C at 2.70 Å. A 3-fold site of O is empty, 1.31 Å from the C and 2.22 Å from the Y. Those two atoms are 2.70 Å apart. Of the host's other atoms, these have drawn apart: Hf–O from 2.14 to 3.06 Å. The empty site of O is of kind 2 of 2, which has 3 Hf at 2.04 to 2.14 Å in the perfect crystal.", "largest_force_eV_per_Å": 0.02, "triplet_above_the_closed_shell_at_this_structure_and_k_point_eV": 2.21, "nearest_and_most_shifted_atoms": {"columns": "atom, x, y and z (Å from the defect's middle), Bader charge (e), and initial-state shift (eV; C 1s, Hf 4f, O 1s and Y 3d) from its own site in the perfect crystal, or for one of the defect's own atoms from its reference", "rows": ["C1 0.472 -1.058 0.326 +1.08 -2.76", "Y2 -0.640 0.927 -1.120 +2.22 +1.47", "O3 0.676 -1.012 -0.948 -1.27 +3.18", "O4 0.914 -2.025 1.072 -1.27 +3.23", "O5 -1.310 2.324 -2.605 -1.35 +0.36", "O6 1.285 1.791 -0.727 -1.33 +0.49", "O7 -1.726 2.402 0.118 -1.36 +0.46", "Hf8 -1.387 -1.383 1.586 +2.54 +0.65", "O9 -1.585 -0.338 -2.758 -1.37 +0.59", "Hf10 2.109 1.314 1.102 +2.58 +0.68", "O11 -2.225 -0.330 -0.018 -1.36 +0.65", "O12 -0.240 -0.661 3.157 -1.31 +1.00", "O13 0.684 2.582 1.791 -1.31 +0.69", "O14 3.042 -0.351 -0.107 -1.35 +0.56", "O15 -1.669 -2.848 0.089 -1.35 +0.59", "Hf16 2.543 -1.917 -1.544 +2.64 +0.66", "O17 -2.713 -0.210 2.561 -1.32 +0.77", "Hf18 1.484 -1.699 3.724 +2.65 +0.83", "O19 2.823 -2.892 2.624 -1.35 +0.76", "O20 -2.109 -2.921 2.729 -1.33 +0.87", "O21 3.570 2.363 0.125 -1.32 +0.69"]}, "references": {"C_i(+4)": "One C lies between the sites, with 4 O at 1.39 to 1.43 Å and 4 Hf at 2.61 to 2.81 Å. Of the host's other atoms, these have drawn apart: Hf–O from 2.14 to 2.90 Å, O–Hf from 2.16 to 2.97 Å and Hf–O from 2.14 to 2.81 Å.", "Y_Hf(-1)": "One Y lies on a 7-fold site of Hf, with 7 O at 2.16 to 2.35 Å."}, "primitive_cell_Å": ["5.1136 0.0000 -0.0068", "0.0000 5.1816 0.0000", "-0.8647 0.0000 5.2237"], "supercell_matrix": [[-1, 2, -1], [1, 2, 1], [2, -1, -1]], "nearest_image_Å": 12.4}, "run_times": ["r²SCAN relaxation in VASP, with core levels and a triplet's single point, 3 runs (144 to 145 atoms): 564 to 898 s each on 16 vCPUs (AMD EPYC).", "r²SCAN relaxation of the perfect cell in VASP, with core levels and Bader charges (144 atoms): 341 s on 16 vCPUs (AMD EPYC).", "r²SCAN single point in VASP, and its Bader charges in critic2, 4 runs (144 to 145 atoms): 246 to 696 s each on 16 vCPUs (AMD EPYC, Intel Xeon).", "r²SCAN single points without a core hole and with each, in VASP, from a semilocal warm-up, 4 runs (144 to 145 atoms): 415 to 1,444 s each on 16 vCPUs (AMD EPYC).", "HSE06 single point without a core hole, in VASP, from a semilocal warm-up, 4 runs (144 to 145 atoms): 1,096 to 2,353 s each on 16 vCPUs (AMD EPYC, Intel Xeon).", "HSE06 single point with a core hole, in VASP, from a semilocal warm-up, 7 runs (144 to 145 atoms): 1,254 to 1,887 s each on 16 vCPUs (AMD EPYC, Intel Xeon).", "PBEsol single points without a core hole and with each, in VASP, from a semilocal warm-up, 4 runs (144 to 145 atoms): 272 to 1,261 s each on 16 vCPUs (AMD EPYC).", "PBEsol single point without a core hole, in VASP, from a semilocal warm-up (144 atoms): 222 s on 16 vCPUs (AMD EPYC)."]}